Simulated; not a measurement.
{"molecule": "MoH(CO)5", "what": "The cross section and rate for the ionisation of pentacarbonylhydridomolybdenum by electrons, with its polarisability, in the gas", "formula": "C5HMoO5", "ligands": {"CO": "carbonyl"}, "about": "Each species is calculated as one molecule in vacuum, in its lowest form found. Molecules are chosen to fill series, and some have never been made.", "series": ["The ions of MoH(CO)ₙ, in the gas"], "method": {"structure": "The lowest form found of the neutral, a doublet, from starts that the learned potential OrbMol-v2 proposed. It was relaxed in ωB97X-D3(BJ), in PySCF.", "cross_section": "The binary-encounter-Bethe (BEB) model of Kim and Rudd (Phys. Rev. A 50, 3954), a formula with no fitted constant, on the binding and kinetic energies of Hartree–Fock orbitals from PySCF 2.15.1. Those are in def2-TZVP. The level with the largest share (87%) of the orbital that ωB97X-D3(BJ)'s ion lacks is moved to ωB97M-V's vertical ionisation energy, as is any that lies above that, and the others keep Hartree–Fock's energies, which are often too deep. The rates depend strongly on those levels, so they're rougher than the peak. It's the total over all the ions that a collision gives, but leaves out excitation followed by autoionisation. Orbitals of like energies are listed together. Atoms beyond Ne have that basis uncontracted, and SBKJC core potentials, after Huo and Kim (Chem. Phys. Lett. 319, 576). Ionisation from those cores is left out.", "on_G₀W₀'s_levels": "The same sum, on ωB97X-D3(BJ)'s orbitals in that basis, with their binding energies from PySCF's G₀W₀ (density-fitted, by analytic continuation), and with no level moved. Each estimates a band of the photoelectron spectrum, without spin–orbit coupling, though beyond about 20 eV a real band often breaks up into satellites. Levels that DFT puts deeper than 40 eV only keep DFT's energies, and are marked so. A level's make-up is Löwdin's, in the free atoms' orbitals. Each spin has levels of its own, which only roughly stand for the ion's multiplets.", "dipole_and_polarisability": "ωB97M-V without its VV10 term, in PySCF, with all electrons in x2c-TZVPPall and diffuse functions. The polarisability is the electronic part alone, from the dipole in small static fields."}, "checks_against_measurements": ["On 1 measured peak cross section of a transition metal's compound, BEB on Hartree–Fock's levels is off by 0.30 Å² (2.0%), but that is too few to judge. BEB on G₀W₀'s levels is off by 9.7%.", "The rates, and the cross sections away from the peak, aren't checked.", "On 23 measured first photoelectron bands of transition metals' compounds (mostly closed shells), G₀W₀ is off by a mean of 0.25 eV (2.6%) and at most 0.7 eV, which passes the limit of 5% that was set beforehand. Their deeper levels aren't checked.", "On 16 measured polarisabilities (of hydrides, halides, three metallocenes and OsO4), ωB97M-V is off by a mean of 0.31 Å³ (3.6%), which passes the limit of 6% that was set beforehand, as do its trends. It had no case like this one, so this counts as unchecked."], "doubts": ["Some of these results are doubtful; see the notes after them."], "vertical_ionisation_energy_eV": {"ωB97M-V": 8.11, "PBE0-D3(BJ)": 8.37, "r²SCAN-D4": 8.46, "B2GP-PLYP-D3(BJ)": 8.34}, "Hartree–Fock_orbitals_[binding_eV,kinetic_eV,electrons]": [[8.8, 44.1, 1], [9.1, 37.8, 1, "moved to the ionisation energy"], [9.1, 44.5, 1], [9.4, 44.9, 1], [9.6, 45.6, 1], [11.2, 26.6, 1], [11.8, 31.0, 1], [16.2, 50.7, 2], [16.6, 51.1, 2], [17.5, 53.0, 9], [17.9, 51.2, 9], [18.2, 50.7, 6], [19.4, 48.7, 2], [22.2, 70.4, 8], [22.9, 61.0, 2], [41.5, 77.9, 10], [49.9, 49.4, 3], [51.2, 49.2, 3], [81.7, 32.7, 2], [310.0, 436.2, 10], [562.5, 794.4, 10]], "BEB_cross_section_Å²": {"10 eV": 0.388, "12 eV": 1.16, "15 eV": 2.41, "20 eV": 4.81, "30 eV": 10.3, "50 eV": 15.5, "70 eV": 17.3, "100 eV": 17.6, "200 eV": 15.0, "500 eV": 9.33, "1000 eV": 5.79}, "its_peak": {"eV": 91, "Å²": 17.7}, "BEB_rate_coefficient_for_Maxwellian_electrons_m³_per_s": {"kT = 2 eV": {"value": 5.6e-16, "with_the_methods'_highest_and_lowest_ionisation_energies": [5.2e-16, 5.6e-16]}, "kT = 3 eV": {"value": 3.6e-15, "with_the_methods'_highest_and_lowest_ionisation_energies": [3.4e-15, 3.6e-15]}, "kT = 5 eV": {"value": 2e-14, "with_the_methods'_highest_and_lowest_ionisation_energies": [2e-14, 2e-14]}, "kT = 10 eV": {"value": 1.1e-13, "with_the_methods'_highest_and_lowest_ionisation_energies": [1e-13, 1.1e-13]}}, "on_G₀W₀'s_levels": {"G₀W₀_levels_[binding_eV,kinetic_eV,electrons,make-up]": [[8.1, 41.7, 1, "52% Mo 4d"], [8.1, 46.9, 1, "67% Mo 4d, 20% O 2p"], [8.5, 47.2, 2, "66% Mo 4d, 21% O 2p"], [8.7, 47.8, 1, "67% Mo 4d, 22% O 2p"], [10.4, 31.0, 1, "47% H 1s, 29% Mo 4d"], [10.7, 32.7, 1, "43% H 1s, 33% Mo 4d"], [14.0, 51.6, 2, "41% C 2s, 28% C 2p"], [14.3, 52.1, 2, "40% C 2s, 29% C 2p"], [15.2, 51.1, 2, "28% O 2p, 24% C 2s"], [15.8, 54.5, 9, "60% O 2p, 26% C 2p"], [16.2, 52.4, 11, "62% O 2p, 31% C 2p"], [16.5, 51.5, 4, "51% O 2p, 28% C 2p"], [19.1, 70.4, 8, "54% O 2p, 20% O 2s"], [19.5, 57.5, 2, "32% O 2p, 28% C 2s"], [35.1, 79.1, 10, "57% O 2s"], [45.2, 49.5, 6, "96% Mo 4p", "DFT's"], [72.2, 33.0, 2, "93% Mo 4s", "DFT's"], [283.4, 435.4, 10, "99% C 1s", "DFT's"], [525.7, 793.7, 10, "100% O 1s", "DFT's"]], "BEB_cross_section_Å²": {"10 eV": 0.672, "12 eV": 1.64, "15 eV": 3.04, "20 eV": 6.78, "30 eV": 13.3, "50 eV": 19.0, "70 eV": 20.8, "100 eV": 20.9, "200 eV": 17.5, "500 eV": 10.8, "1000 eV": 6.65}, "its_peak": {"eV": 86, "Å²": 21.1}, "BEB_rate_coefficient_for_Maxwellian_electrons_m³_per_s": {"kT = 2 eV": 8.1e-16, "kT = 3 eV": 5e-15, "kT = 5 eV": 2.8e-14, "kT = 10 eV": 1.4e-13}, "agreement": "Its first level, at 8.09 eV, is within 1% of ωB97M-V's vertical ionisation energy without its spin–orbit shift. Its peak is 19% above that on Hartree–Fock's levels, and its rate at kT = 3 eV is 39% above theirs."}, "in_ωB97M-V": {"dipole_moment_D": 0.97, "mean_polarisability_Å³": 18.8}, "atoms_in_ωB97X-D3(BJ)_Å": "Mo 0.000 0.000 0.000; H -0.972 -1.057 -0.991; C 1.264 -1.150 -1.129; O 1.929 -1.829 -1.751; C 1.520 1.366 0.087; O 2.376 2.115 0.038; C -1.512 0.934 1.086; O -2.355 1.439 1.653; C 0.479 -1.329 1.532; O 0.733 -2.077 2.346; C -0.731 1.092 -1.570; O -1.188 1.665 -2.437", "notes_on_the_results": {"doubts": ["In ωB97M-V, MoH(CO)5⁺ at the neutral's structure is a mixture of spins (⟨S²⟩ is 0.32, against 0.00 for a pure singlet), and no energy is corrected for that."]}, "run_times": ["ωB97X-D3(BJ) relaxations of a neutral species, with its vibrations, and its single points in four functionals and with spin–orbit coupling, and its ions at that structure, its Hartree–Fock orbitals and its dipole in small fields, in PySCF (12 atoms): 3,329 s on 8 vCPUs (Intel Xeon).", "ωB97X-D3(BJ) single points of a neutral and its cation, with the neutral's Hartree–Fock orbitals and G0W0 levels, in PySCF (12 atoms): 812 s on 8 vCPUs (AMD EPYC)."]}